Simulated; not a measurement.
{"material": "amorphous SiO₂/largely crystalline HfO₂ with an oxide layer of 50% Sr and 50% V", "family": "dipole layers between amorphous silica and largely crystalline hafnia", "design": {"dopant": "V", "codopant": "Sr", "share": 50}, "added_cations_1e14_per_cm2": {"Sr": 3.63, "V": 3.63}, "method": "Learned potentials made this structure. NEP89 quenched the two films, and PET-MAD relaxed them, and then, with every mass set to 25 u, melted the middle of the stack at 5000 K, held it at 3200 K for 4.5 ps, cooled it to 1400 K in 9 ps and then to 100 K, and relaxed it. r²SCAN at 500 eV (PAW, Γ point, dipole correction) then relaxed it for up to 12 steps, towards 0.12 eV/Å. Atoms tagged 0 stayed where the potentials put them, and those tagged 2 moved as one body. The undoped stacks' and crystalline oxides' values were calculated beforehand in the DFT code, with the same PAW files. A threshold shift is the vacuum step of a blank, which is the same stack with a layer of HfO₂, less this stack's.", "check_against_measurements": "This method missed its check: for six elements, differences between mean shifts were 0.32 V off, where 0.25 was allowed and predicting no change gives 0.44. That supports a large change's direction, and not its size. The other quantities are unchecked. Measured with Sr alone, in other stacks: the most negative of five caps of unknown dose (Kirsch et al., Applied Physics Letters, 2008), whose shifts were 0.25 to 0.6 V in size (Sivasubramani et al., VLSI Symposium 2007). No measured shift was compared for V.", "limits": "There is no silicon channel, gate metal or fixed charge, and the layer was put at the interface by hand. The potentials have no explicit long-range electrostatics. PET-MAD's energies favour large dipoles more than r²SCAN's do, so it probably exaggerates differences between layers. The slab's free faces can set its gap. The melt's height is fixed by an assumed volume for each oxide, which the added thickness mostly repeats.", "note": "This is one small glass. Its step scatters from glass to glass by 0.6 to 1.2 V, depending on the layer, so only the mean of many is a prediction. A state's shares are as the DFT code divides it among the atoms, and another division would give other shares.", "zero_of_the_shifts": "The blank only adds HfO₂ to HfO₂, which should shift nothing, yet its vacuum step lies 0.26 ± 0.05 V from that of the stack with no layer, for an unknown cause. So the zero of these shifts is unsure by about that much, and those from the blank were mostly more negative than the measured ones.", "threshold_shift_of_all_cells_V": {"mean": -0.648, "standard_error": 0.08, "cells": 126, "mean_from_the_stack_with_no_layer": -0.387}, "r2SCAN": {"vacuum_step_hafnia_less_silica_eV": -0.289, "slab_gap_eV": 2.453, "highest_filled_state_shares": {"Si": 0.0, "O": 0.95, "Hf": 0.04, "V": 0.0, "Sr": 0.01}, "lowest_empty_state_shares": {"Si": 0.0, "O": 0.22, "Hf": 0.02, "V": 0.76, "Sr": 0.0}, "threshold_shift_V": -1.312, "largest_force_left_eV_per_angstrom": 0.158, "dopants": {"Sr": {"effective_coordination_number": 5.65, "oxygen_bond_angstrom": 2.577, "share_of_its_oxygens_on_Si": 0.15, "share_of_its_oxygens_on_Hf": 0.6}, "V": {"effective_coordination_number": 3.86, "oxygen_bond_angstrom": 1.729, "share_of_its_oxygens_on_Si": 0.06, "share_of_its_oxygens_on_Hf": 0.56}}, "Si_O_Si_bridges": 47, "oxygens_on_one_Si": 2, "O_O_bonds": 0}, "structure_from_the_learned_potentials": {"cell_angstrom": [10.5, 10.5, 30.0], "elements": "Si Si Si Si O Si O O O O O O O O Si O Si O O O O Si Si O Si O Si Si O Si O Si O O Si O O Si Si O Si O O O Si O Si O O O O O O O O Si O O O Si O O O O O O Si O O O Si O O O O Hf Hf Hf O O Hf O Hf O Hf O O Hf O O Hf Hf O O Hf Hf O O Hf Hf O O O O Hf O O Hf O Hf O O Hf O O O O O O O Hf O O O O Hf Hf O O O O O Hf Hf O O O O O O O O Hf Hf O O O O O O O V O O Sr V O V Sr V O O Sr O Sr O", "tags": "1011010101001010100110011001000000101001000111001101111100101101010111101222222221111221111221211111112211122121212122121112112122111222121222221111111111111111111111", "positions_angstrom": [[5.2, 9.886, 11.944], [0.029, 0.477, 6.465], [3.866, 1.878, 11.901], [1.386, 1.095, 10.133], [0.359, 4.674, 5.826], [9.278, 2.489, 11.227], [9.82, 3.483, 7.848], [8.614, 1.149, 11.943], [0.684, 6.24, 8.035], [6.799, 9.584, 12.184], [0.181, 1.954, 5.813], [3.672, 9.9, 8.117], [10.134, 7.584, 10.303], [10.15, 7.222, 5.837], [4.405, 3.889, 9.771], [7.643, 7.976, 5.915], [10.289, 6.234, 9.377], [6.54, 6.491, 7.713], [8.519, 3.264, 5.545], [4.989, 10.2, 10.367], [1.33, 8.246, 12.311], [5.299, 6.483, 8.724], [2.772, 0.63, 7.516], [3.864, 1.229, 15.68], [8.276, 10.076, 11.618], [7.267, 3.893, 7.767], [9.726, 9.904, 8.986], [2.004, 5.118, 11.218], [4.418, 3.445, 8.216], [9.18, 8.419, 6.341], [9.658, 9.838, 5.665], [4.358, 3.107, 6.646], [4.987, 6.878, 5.634], [2.139, 1.494, 8.744], [10.296, 4.815, 13.064], [1.559, 10.446, 6.673], [4.175, 8.661, 12.396], [0.732, 6.16, 6.405], [6.57, 6.749, 6.124], [5.227, 7.954, 9.345], [3.713, 6.039, 6.297], [9.44, 8.628, 7.96], [3.912, 6.239, 7.901], [4.804, 2.692, 10.813], [4.166, 9.167, 9.441], [2.949, 6.403, 11.536], [8.556, 4.02, 8.722], [9.779, 0.637, 7.909], [4.795, 0.761, 12.656], [9.857, 6.406, 12.696], [2.232, 6.563, 5.904], [0.247, 2.128, 10.641], [5.322, 5.26, 9.823], [9.26, 8.979, 12.367], [8.363, 3.066, 10.015], [10.306, 7.789, 11.929], [7.074, 5.351, 5.474], [8.817, 5.601, 9.045], [9.382, 3.687, 12.302], [9.993, 3.36, 6.236], [0.635, 5.296, 10.372], [2.586, 1.085, 11.225], [3.708, 4.437, 5.949], [0.583, 10.169, 9.881], [3.584, 1.677, 6.557], [1.376, 4.642, 12.634], [7.146, 3.866, 6.142], [2.887, 4.155, 10.293], [2.837, 8.63, 10.191], [8.458, 9.939, 10.009], [2.825, 8.007, 11.685], [5.812, 2.971, 5.912], [9.482, 1.038, 19.063], [0.73, 6.68, 24.473], [7.734, 6.679, 24.466], [4.233, 0.06, 22.996], [5.982, 2.725, 24.096], [7.733, 0.062, 22.997], [5.982, 4.196, 22.703], [9.485, 6.724, 22.51], [9.482, 2.725, 24.103], [3.839, 5.758, 17.058], [4.126, 9.411, 19.144], [7.298, 2.809, 20.08], [9.718, 9.695, 20.011], [5.984, 6.723, 22.51], [9.483, 4.196, 22.712], [2.529, 1.602, 20.318], [2.593, 3.071, 18.596], [4.159, 8.013, 20.632], [4.022, 2.01, 17.502], [7.733, 5.31, 22.993], [7.729, 3.873, 24.523], [0.825, 5.52, 20.918], [0.733, 5.312, 22.999], [4.126, 4.715, 19.041], [5.685, 0.934, 18.265], [9.839, 9.19, 18.019], [0.81, 4.131, 19.075], [9.212, 2.258, 20.533], [4.459, 2.705, 20.038], [2.562, 3.446, 15.852], [2.479, 1.476, 22.513], [2.482, 9.448, 22.712], [6.034, 1.368, 20.336], [0.827, 0.126, 20.887], [2.941, 0.545, 18.611], [0.731, 0.063, 22.999], [5.984, 1.473, 22.513], [6.258, 7.303, 20.431], [2.479, 6.727, 22.515], [4.98, 4.495, 14.619], [4.233, 5.311, 22.994], [5.743, 6.027, 19.014], [4.234, 6.677, 24.469], [10.489, 3.802, 17.358], [9.482, 9.447, 22.707], [4.233, 3.87, 24.521], [4.197, 0.247, 20.852], [5.983, 9.445, 22.706], [6.617, 9.754, 17.311], [7.876, 0.336, 20.914], [9.428, 4.215, 19.857], [0.732, 1.43, 24.474], [5.281, 7.056, 15.619], [9.508, 6.423, 20.428], [2.482, 2.724, 24.099], [2.987, 7.935, 18.38], [7.731, 9.121, 24.523], [0.729, 9.122, 24.524], [0.526, 7.99, 20.285], [3.915, 5.423, 20.879], [2.351, 6.981, 20.368], [2.481, 7.975, 24.1], [4.233, 9.12, 24.523], [0.733, 3.873, 24.526], [7.638, 5.747, 20.907], [7.733, 1.43, 24.472], [5.193, 3.7, 17.436], [4.232, 1.428, 24.468], [2.483, 4.197, 22.71], [9.482, 1.476, 22.516], [5.983, 7.973, 24.096], [9.482, 7.974, 24.096], [9.71, 6.341, 18.332], [6.12, 9.1, 19.363], [2.226, 5.583, 18.869], [7.384, 10.056, 15.623], [2.623, 7.685, 15.634], [7.539, 7.877, 17.256], [7.102, 5.177, 16.035], [5.415, 5.186, 15.977], [1.297, 1.475, 14.579], [3.34, 2.779, 13.122], [9.873, 2.369, 15.649], [2.764, 2.23, 14.744], [8.321, 8.108, 20.249], [3.848, 7.518, 16.664], [7.526, 7.77, 14.672], [9.252, 7.733, 17.367], [4.747, 9.156, 17.072], [10.159, 4.538, 14.607], [7.62, 4.518, 18.322], [0.836, 2.679, 20.489], [1.205, 5.61, 16.1], [9.787, 7.476, 15.819]]}, "structure_after_r2SCAN": {"cell_angstrom": [10.5, 10.5, 30.0], "elements": "Si Si Si Si O Si O O O O O O O O Si O Si O O O O Si Si O Si O Si Si O Si O Si O O Si O O Si Si O Si O O O Si O Si O O O O O O O O Si O O O Si O O O O O O Si O O O Si O O O O Hf Hf Hf O O Hf O Hf O Hf O O Hf O O Hf Hf O O Hf Hf O O Hf Hf O O O O Hf O O Hf O Hf O O Hf O O O O O O O Hf O O O O Hf Hf O O O O O Hf Hf O O O O O O O O Hf Hf O O O O O O O V O O Sr V O V Sr V O O Sr O Sr O", "tags": "1011010101001010100110011001000000101001000111001101111100101101010111101222222221111221111221211111112211122121212122121112112122111222121222221111111111111111111111", "positions_angstrom": [[5.198, 9.944, 11.946], [0.029, 0.477, 6.465], [3.901, 1.954, 11.885], [1.388, 1.145, 10.15], [0.359, 4.674, 5.826], [9.322, 2.567, 11.259], [9.82, 3.483, 7.848], [8.673, 1.19, 11.89], [0.684, 6.24, 8.035], [6.818, 9.702, 12.184], [0.181, 1.954, 5.813], [3.672, 9.9, 8.117], [10.165, 7.596, 10.296], [10.15, 7.222, 5.837], [4.437, 3.895, 9.763], [7.643, 7.976, 5.915], [10.296, 6.228, 9.385], [6.54, 6.491, 7.713], [8.519, 3.264, 5.545], [5.007, 10.224, 10.359], [1.35, 8.303, 12.326], [5.299, 6.483, 8.724], [2.772, 0.63, 7.516], [4.475, 2.284, 15.713], [8.296, 10.143, 11.573], [7.267, 3.893, 7.767], [9.726, 9.904, 8.986], [2.03, 5.141, 11.212], [4.418, 3.445, 8.216], [9.18, 8.419, 6.341], [9.658, 9.838, 5.665], [4.358, 3.107, 6.646], [4.987, 6.878, 5.634], [2.139, 1.494, 8.744], [10.359, 4.86, 13.129], [1.559, 10.446, 6.673], [4.183, 8.708, 12.372], [0.732, 6.16, 6.405], [6.57, 6.749, 6.124], [5.213, 7.954, 9.346], [3.713, 6.039, 6.297], [9.44, 8.628, 7.96], [3.912, 6.239, 7.901], [4.854, 2.664, 10.74], [4.177, 9.187, 9.447], [2.944, 6.457, 11.498], [8.556, 4.02, 8.722], [9.779, 0.637, 7.909], [4.764, 0.806, 12.664], [9.958, 6.457, 12.714], [2.232, 6.563, 5.904], [0.279, 2.216, 10.629], [5.36, 5.259, 9.809], [9.272, 9.033, 12.321], [8.383, 3.119, 10.048], [10.328, 7.828, 11.922], [7.074, 5.351, 5.474], [8.817, 5.601, 9.045], [9.447, 3.751, 12.342], [9.993, 3.36, 6.236], [0.658, 5.289, 10.36], [2.582, 1.177, 11.258], [3.708, 4.437, 5.949], [0.556, 10.221, 9.915], [3.584, 1.677, 6.557], [1.43, 4.681, 12.639], [7.146, 3.866, 6.142], [2.932, 4.182, 10.3], [2.828, 8.692, 10.185], [8.431, 9.944, 9.971], [2.834, 8.056, 11.673], [5.812, 2.971, 5.912], [9.864, 2.546, 18.846], [0.998, 8.218, 24.349], [8.002, 8.217, 24.342], [4.501, 1.599, 22.871], [6.25, 4.263, 23.972], [8.001, 1.601, 22.873], [6.25, 5.734, 22.579], [9.753, 8.262, 22.386], [9.75, 4.263, 23.978], [3.871, 7.051, 16.955], [4.358, 10.868, 18.99], [7.563, 4.227, 19.737], [10.003, 11.137, 19.812], [6.252, 8.261, 22.386], [9.751, 5.734, 22.588], [2.706, 3.04, 20.206], [2.792, 4.512, 18.54], [4.381, 9.521, 20.507], [4.233, 3.426, 17.414], [8.001, 6.848, 22.869], [7.997, 5.411, 24.399], [1.045, 7.062, 20.81], [1.001, 6.85, 22.874], [4.436, 6.121, 18.985], [5.876, 2.213, 18.154], [10.145, 10.648, 17.782], [1.082, 5.679, 19.034], [9.467, 3.738, 20.363], [4.759, 4.15, 19.808], [2.735, 4.094, 15.871], [2.747, 3.014, 22.389], [2.75, 10.987, 22.588], [6.31, 2.806, 20.163], [1.091, 1.649, 20.738], [3.104, 1.977, 18.48], [0.999, 1.601, 22.875], [6.252, 3.011, 22.389], [6.408, 8.677, 20.269], [2.747, 8.265, 22.391], [4.744, 5.815, 14.522], [4.501, 6.849, 22.87], [6.014, 7.437, 18.763], [4.502, 8.216, 24.344], [10.826, 5.275, 17.302], [9.75, 10.985, 22.583], [4.501, 5.408, 24.397], [4.452, 1.743, 20.704], [6.251, 10.983, 22.582], [6.765, 10.996, 17.117], [8.182, 1.864, 20.741], [9.648, 5.707, 19.731], [1.0, 2.968, 24.349], [5.291, 8.346, 15.492], [9.713, 7.926, 20.318], [2.75, 4.263, 23.975], [3.12, 9.388, 18.287], [7.999, 10.659, 24.399], [0.997, 10.661, 24.4], [0.786, 9.523, 20.156], [4.401, 6.97, 20.787], [2.583, 8.505, 20.269], [2.749, 9.513, 23.976], [4.501, 10.658, 24.398], [1.001, 5.411, 24.402], [7.866, 7.244, 20.78], [8.001, 2.968, 24.348], [5.378, 5.101, 17.263], [4.5, 2.966, 24.344], [2.751, 5.735, 22.586], [9.75, 3.014, 22.392], [6.251, 9.511, 23.972], [9.75, 9.512, 23.972], [10.071, 7.798, 18.252], [6.347, 10.443, 19.203], [2.595, 7.017, 18.94], [7.515, 11.095, 15.416], [2.621, 8.934, 15.59], [7.866, 9.158, 17.198], [7.108, 6.493, 15.683], [5.408, 6.508, 15.804], [1.894, 1.796, 14.924], [3.536, 3.038, 13.016], [10.8, 3.002, 16.488], [3.153, 2.818, 14.77], [8.602, 9.619, 20.072], [3.859, 8.812, 16.606], [7.646, 8.753, 14.681], [9.589, 9.105, 17.211], [4.913, 10.382, 16.956], [10.35, 4.707, 14.687], [7.957, 5.944, 17.972], [1.059, 4.199, 20.419], [1.424, 6.482, 15.591], [10.028, 8.626, 15.68]]}, "run_times": ["melt and quench of 2 cells with the learned potential PET-MAD, 64 runs (166 atoms): 2,007 to 5,670 s each on 4 vCPUs (AMD EPYC, Intel Xeon).", "r²SCAN relaxation, 128 runs (166 atoms): 115 to 1,144 s each on 16 vCPUs (AMD EPYC, Intel Xeon).", "HSE06 single point, 4 runs (166 atoms): 723 to 1,045 s each on 16 vCPUs (AMD EPYC, Intel Xeon)."]}